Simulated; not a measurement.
{"formula": "BaRhV2O8", "space_group": "P-3", "property": "altermagnetism and spin splitting", "method": {"name": "r²SCAN", "program": "dft", "known_error": "Its classing of a given order agreed with a second analysis for all 137 antiferromagnets in our tests, so it is as sure as the calculated order and structure."}, "notes": ["These values belong to the calculated collinear order, which may well not be the real one, and another order would have others.", "The remaining notes are on the crystal's structure and ground state.", "r²SCAN can choose the wrong magnetic order, or give one to a crystal that really has none."], "caution": "The crystal's structure or ground state is in some doubt; see the notes after the results.", "values": {"is_altermagnet": false, "largest_spin_moment_within_a_sphere_μB": 0.51}, "structure": {"cell": {"a": 5.223, "c": 7.322}, "sites": [["Ba", "1a", 0, 0, 0], ["Rh", "1b", 0, 0, 0.5], ["V", "2d", "1/3", "2/3", 0.2743], ["O", "2d", "1/3", "2/3", 0.0485], ["O", "6g", 0.0521, 0.3186, 0.3365]], "relaxed_in": "r²SCAN", "starting_structure": "a calculated one from the Alexandria database"}, "ground_state": {"method": "r²SCAN", "program": "dft", "energy_above_hull_meV_per_atom": 66, "magnetic_order": "antiferromagnetic", "kind_of_order_is_decided_in_this_method": false}, "notes_on_the_results": {"notes": ["In the calculated order, spins are parallel out to 5.22 Å, and opposed in all of the Rh–Rh pairs at 7.32 Å and in all at 8.99 Å. The real crystal's pattern can be another.", "It isn't an altermagnet, since a translation takes one spin's atoms to the other's, which makes the two spins' bands the same at every k-point. None of the orders that were searched is one.", "The remaining notes are on the crystal's structure and ground state.", "The magnetic order is undecided, since the lowest states are too close to rank with confidence.", "The gap depends on the order: in r²SCAN and on the same k-points, another state, with a net moment of 1.0 μB per formula unit, has a gap that is 0.07 eV narrower.", "Without a U, the gap in r²SCAN of a compound with moments on an open d shell can be several times too narrow.", "The ground state leaves out spin–orbit coupling, which is strong on Rh, and can change or remove the moments, and with them the order and any gap."]}}